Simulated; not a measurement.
{"formula": "Zr2Co3Ir", "space_group": "R-3m", "property": "surface energy and work function", "of": {"face": "(1 0 -1 1)", "termination": "half a plane of Co, with Zr at 0.46 Å beneath it as cut"}, "method": {"name": "r²SCAN on a slab", "program": "dft", "known_error": "In our r²SCAN tests on four faces of Fe and Ni, work functions were 0.25 to 1.0 eV too low, and Fe's mean surface energy matched measurement; other magnets' are untested."}, "notes": ["The slab was started in the crystal's magnetic order, and no other was tried at the face.", "The surface stress is rough: in our test on one face of a metal, it went from 0.8 to 1.9 N/m with the mesh and the thickness.", "The moments are sizes, for each element's outermost atoms, however deep those lie. Each is within a sphere whose radius is about 0.4 of its atom's shortest bond, so a change in that bond at the face changes the value by that alone.", "The cut leaves half of one plane on each side, and a face that ends in a whole plane can have very different values.", "The cut breaks 31.3 Zr–Co (2.85 to 3.21 Å), 13.4 Zr–Zr (3.04 to 3.11 Å), 8.9 Co–Co (2.41 Å), 8.9 Zr–Ir (2.87 Å) and 4.5 Co–Ir (2.61 Å) bonds per nm², for the two new faces together.", "The slab is bare and stoichiometric. A learned potential (PET-OMat) chose its cut and starting positions, from which r²SCAN relaxed it. A reconstruction may have been missed, and no other thickness was tried.", "The values leave out spin–orbit coupling.", "The remaining notes are on the crystal's structure and ground state.", "r²SCAN puts the magnetic metals Cr, Fe and Co too low in energy beside many of their compounds, so one that has been made can seem unstable, most of all where that element is among its competing phases.", "r²SCAN can give a metal moments that are too large, or that the real one lacks, and can choose the wrong order."], "values": {"surface_energy_J_per_m2": 2.49, "work_function_eV": 3.29, "tensile_surface_stress_averaged_over_directions_N_per_m": 3.9, "outer_atoms_move_out_from_slab_middle_A": {"Co": -0.14}, "moment_within_spheres_of_topmost_atoms_μB": {"Co": 1.9}, "their_moment_within_spheres_in_the_crystal_μB": {"Co": 1.66}}, "structure": {"cell": {"a": 4.829, "c": 13.252}, "sites": [["Zr", "6c", 0, 0, 0.3851], ["Co", "9d", 0.5, 0, 0.5], ["Ir", "3a", 0, 0, 0]], "relaxed_in": "r²SCAN", "starting_structure": "a calculated one from the Alexandria database", "slab": {"atoms": 36, "thickness_A": 12.0, "surface_cell": {"a": 4.83, "b": 9.26, "gamma": 90.0}}}, "ground_state": {"method": "r²SCAN", "program": "dft", "energy_above_hull_meV_per_atom": 36, "magnetic_order": "ferromagnetic"}, "notes_on_the_results": {"notes": ["Another cut of this face gives 2.39 J/m², as the mean of its two sides.", "Another cut of this face gives 2.45 J/m², as the mean of its two sides."]}, "run_times": {"this_property": ["The learned potential PET-OMat, first guess at the structure, which DFT may not use (6 atoms): 6 s on 4 vCPUs (AMD EPYC).", "The learned potential PET-OMat, screening and relaxations of candidate slabs, 4 runs (at most 96 atoms): from 48 s (1 face) to 2.8 min (12 faces) on 16 vCPUs, summing to 5.2 min.", "r²SCAN relaxation in a fixed cell, 7 runs (spin-polarised, cell with vacuum): from 24 s (18 atoms, 64 k-points, 5 steps) to 6.0 min (36 atoms, 32 k-points, 6 steps) on 16 vCPUs, summing to 19 min.", "r²SCAN single point, 13 runs (spin-polarised): from 26 s (18 atoms, 144 k-points, cell with vacuum) to 10 min (36 atoms, 84 k-points, cell with vacuum) on 16 vCPUs, summing to 41 min.", "Together these used 17 vCPU-hours.", "These runs were for 7 cuts of its faces together."]}}